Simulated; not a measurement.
{"formula": "Ba2LaBiO6", "space_group": "C2/m", "property": "large polarons", "method": {"name": "r²SCAN, by Fröhlich's model and Feynman's solution of it, from the band masses, the Born charges and the vibrations at Γ", "program": "dft", "known_error": "In our tests on six simple semiconductors and halides, the electrons' coupling lay within 20% of the value that follows from measurements in five (listed by Devreese, arXiv:cond-mat/0004497) and was half of it in CuCl (whose measured phonon we took from memory), and holes, edges of d or f bands and compounds of Pb, Bi or Po weren't tested."}, "notes": ["Spin–orbit coupling is left out. Where an edge is made of the levels of Bi, other than s levels, it can change that carrier's mass severalfold, and the other values change with the mass.", "Masses are in electron masses, at the polar phonons' energy from each band edge, and α is the Fröhlich coupling. The model leaves out short-range forces, which can trap a carrier whatever its α.", "Here k is in the reciprocal vectors of the cell that is given.", "The remaining notes are on the crystal's structure and ground state.", "The gap in r²SCAN is typically 20 to 30% too narrow, by our tests."], "values": {"electron_frohlich_coupling": 2.15, "electron_polaron_binding_meV": 111, "electron_polaron_mass_m_e": 0.75, "hole_frohlich_coupling": null, "hole_polaron_binding_meV": null, "hole_polaron_mass_m_e": null, "mean_longitudinal_polar_phonon_meV": 50}, "structure": {"cell": {"a": 10.717, "b": 6.204, "c": 6.27, "beta": 125.12}, "sites": [["Ba", "4i", 0.2475, 0, 0.7392], ["La", "2a", 0, 0, 0], ["Bi", "2d", 0, 0.5, 0.5], ["O", "4i", 0.2659, 0, 0.189], ["O", "8j", 0.0427, 0.2614, 0.3097]], "relaxed_in": "r²SCAN", "starting_structure": "a calculated one from the Materials Project"}, "ground_state": {"method": "r²SCAN", "program": "dft", "energy_above_hull_meV_per_atom": 0, "magnetic_order": "none"}, "notes_on_the_results": {"notes": ["ε∞ is 4.45 and ε₀ is 23.7, and 1/ε∞ − 1/ε₀, as a mean over directions, is 0.182. The longitudinal polar modes that screen most lie between 24 and 76 meV. One mean stands for them only roughly.", "Electrons, at the zone-boundary point k = (1, 0, 0): the conductivity mass is 0.49, and α uses ⟨√m⟩² = 0.48. Summed over the polar modes, α is 2.15, and with a mean phonon of 50 meV the length √(ħ/2mω) is 12.5 Å. The polaron is bound by 111 meV, and its mass is 0.75.", "Holes, at the zone-boundary point k = (0.5, 0.5, 0): the conductivity mass is 1.9, and α uses ⟨√m⟩² = 1.8. Summed over the polar modes, α is 4.13, and with a mean phonon of 50 meV the length √(ħ/2mω) is 6.5 Å. The polaron is bound by 221 meV, and its mass is 7.3. With the band's anisotropy, the coupling adds to the polaron's mass, to first order, as α = 5.56 would in a round band. By direction and band, the masses run from about 0.66 to 11 or more, so one mass stands for them only roughly. The polaron's mass is unsure, since at so strong a coupling it rises steeply with any error in α, and the carrier may trap itself. The conductivity mass and the polaron's mass are unsure, since they depend on how the band is interpolated and averaged between the calculated directions. None of these numbers for the holes counts as a value, since in r²SCAN another valley at the zone-boundary point k = (0, 0, 0.5), or a flat stretch of the band, lies within 0.05 eV of their edge, and the model leaves that out.", "Each band within 0.12 eV of an edge is calculated out to 0.4 Å⁻¹ from it, and interpolated smoothly between the calculated directions. The conductivity mass is from the carriers' mean squared speed in those bands, by Boltzmann's weights. Their kT is set to two fifths of the phonons' energy, so that a parabolic band's current would be carried at that energy.", "For the coupling and the range of masses, a band is taken as a parabola in each direction, which understates α and the polaron's mass where it flattens further out. Where it doesn't reach the phonons' energy, the parabola is fitted where it comes nearest to that, and is rough. In the coupling, a split-off band counts by its Boltzmann factor at 300 K, or is left out if it's over 0.04 eV away and flat in some direction. A polaron's mass is the conductivity mass times the factor that Feynman's whole solution gives for the ellipsoid that best fits its band."]}, "run_times": {"this_property": ["r²SCAN DFPT Γ-point phonons, permittivity and Born charges with their ground state (10 atoms, 96 k-points, 256-point k-mesh for the field's response in a reduced basis): 7.6 min on 16 vCPUs (Intel Xeon).", "r²SCAN single point with band energies, 6 runs (10 atoms, 60 k-points): from 7 s (bands at 14 k-points) to 14 s (bands at 105 k-points) on 4 vCPUs (AMD EPYC), summing to 59 s.", "r²SCAN single point with band energies (10 atoms, 60 k-points, bands at 189 k-points): 10 s on 16 vCPUs (Intel Xeon).", "Together these used 2.1 vCPU-hours."]}}